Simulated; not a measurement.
{"formula": "PdPuOTe2", "space_group": "P4/nmm", "property": "magnetic ground state among collinear orders", "method": {"name": "r²SCAN", "program": "dft", "known_error": "On compounds of Ce, Yb and the actinides in our tests, it told rightly whether a magnet has a net moment or is an antiferromagnet in 29 of 41, and gave moments to 30 of 43 that have no magnetic order."}, "notes": ["The moments are spins alone, and a site's is that within a sphere whose radius is about 0.4 of its atom's shortest bond.", "A label such as Te1 counts that element's sites, in the structure's order.", "The values with spin–orbit coupling rest on a further run, with no atom moved and the spins started along c. All the others leave it out. A small change in an actinide's spin doesn't show that the coupling matters little.", "The polarisation is averaged over about 0.1 eV.", "A partly filled 5f shell has several states in r²SCAN, and a calculation can end in one that is up to 0.1 eV per atom above the lowest, with another gap and another ranking of the magnetic orders. In our tests, r²SCAN's volumes for metals with moments on plutonium ran from 6% too small to 10% too large.", "The moments on plutonium are the spins alone, without the orbital moment, which opposes the spin and is usually as large or larger. The real moments on plutonium, and their order, may be quite different, and in many such metals they vanish. With five 5f electrons plutonium's real moment is about 1 μB at most, and with six it is zero, so a larger spin here doesn't mean a larger real moment.", "DFT can miss strong correlation in the 5f bands of plutonium, so the real states at the Fermi level may be quite different.", "r²SCAN can give a metal moments that are too large, or that the real one lacks, and can choose the wrong order."], "caution": "Some of these results are doubtful; see the notes after them.", "values": {"magnetic_order": "ferromagnetic", "kind_of_order_is_decided_in_this_method": false, "net_moment_μB_per_formula_unit": 4.51, "magnetisation_T": 0.47, "site_moments_μB": {"Pu": 4.1, "O": -0.05, "Te1": -0.11}, "spin_polarisation_at_fermi_level_percent": 77, "with_spin_orbit": {"sizes_of_spin_moments_μB": {"Pu": 3.91}, "net_spin_moment_μB_per_formula_unit": 4.35}, "without_it_on_the_same_k_points": {"sizes_of_spin_moments_μB": {"Pu": 4.1}, "net_spin_moment_μB_per_formula_unit": 4.51}, "list_of_orders_from_another_structure_or_filling": [{"order": "spins opposed in 1/4 of the Pu–Pu pairs at 3.72 Å, half at 3.96 Å and 3/4 at 12.06 Å", "energy_meV_per_magnetic_atom": -172}, {"order": "spins opposed in half of the Pu–Pu pairs at 3.72 Å, half at 3.96 Å and half at 12.06 Å", "energy_meV_per_magnetic_atom": -163}, {"order": "spins opposed in none of the Pu–Pu pairs at 3.72 Å, none at 3.96 Å and all at 12.06 Å", "energy_meV_per_magnetic_atom": -17.2}, {"order": "spins opposed in all of the Pu–Pu pairs at 3.72 Å, none at 3.96 Å and none at 12.06 Å", "energy_meV_per_magnetic_atom": -4.0}, {"order": "parallel spins", "energy_meV_per_magnetic_atom": 0}]}, "structure": {"origin_choice": 2, "cell": {"a": 3.961, "c": 14.153}, "sites": [["Pd", "2c", 0.25, 0.25, 0.3972], ["Pu", "2c", 0.25, 0.25, 0.9131], ["O", "2a", 0.75, 0.25, 0], ["Te", "2c", 0.25, 0.25, 0.2076], ["Te", "2c", 0.25, 0.25, 0.5839]], "relaxed_in": "r²SCAN", "starting_structure": "a calculated one from the Alexandria database"}, "ground_state": {"method": "r²SCAN", "program": "dft", "energy_above_hull_meV_per_atom": 3}, "notes_on_the_results": {"notes": ["By their coarse meshes of k-points, the list's energies can be several meV off.", "The magnetic order is undecided, since an order that lay near or below parallel spins in rougher runs has no final run on this structure. The values are for the lowest that has one.", "This is the lowest state found from 11 collinear starts. The list's distances and energies, per Pu, are from rougher runs with fewer k-points, on the structure to which parallel spins first relaxed. With the two compared states relaxed and with the full k-points, the best other state (spins opposed in half of the pairs at 3.72 Å, half at 3.96 Å and half at 12.06 Å) lies 25 meV per Pu higher. The list leaves out further states, from +6.2 up.", "Parallel spins gain 109 meV per Pu on leaving the crystal's symmetry, under which the electrons share a degenerate level's orbitals equally. That comes from filling some of those orbitals rather than others, together with the distortion, and mostly from the filling if the atoms hardly move.", "Spin–orbit coupling, which the search of orders leaves out, splits an f shell's levels by itself, so the real crystal may gain nothing by distorting.", "A distortion to a lower symmetry shifts atoms by up to 0.05 Å, which is averaged out in the structure that is given. Before that averaging, Pu has 4 O (1 at 2.31, 2 at 2.33 and 1 at 2.36 Å).", "Another order, which lay 17.2 meV per Pu below parallel spins in the rougher runs, has no final run on this state's structure. So their lead may be smaller.", "The list is from before parallel spins gained 109 meV per Pu, so its differences hold much of that gain, and aren't couplings of the spins."]}}